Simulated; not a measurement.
{"film": "amorphous In–Ga–Zn oxide (In:Ga:Zn = 1:3:6)", "defect": "one added H", "method": "Plane-wave PAW DFT in VASP 6.6.1, with the potentials In_d, Ga_d_GW, Zn, O and H, at 450 eV, in a periodic amorphous cell of about 72 metal atoms, made self-consistent at the one k-point (¼, ¼, ¼). Each run begins with a rough one in PBEsol, which in a charged cell gives a BRMIX warning, as it starts from neutral atoms. Every run is a single point at a structure that r²SCAN relaxed in our DFT code, in a cell that a learned potential had quenched. A defect's structure is a minimum from a search about one site. It needn't be the lowest there, nor its charge the stable one. The cell has one defect for about 100 O, and a uniform background cancels any charge. Its O are matched to the perfect film's by the least movement, which also names any vacant site, and a distance from the defect is from the nearest of that site and its H. r²SCAN and LAK are meta-GGAs, and HSE06 is a screened hybrid. A shift is a core electron's binding energy, as XPS sees it, less its element's mean in the perfect cell. An initial-state shift has no hole, and is that of the depth of r²SCAN's 1s level, for the metals too. A shift with the hole comes from the cost in total energy of taking an electron from one atom's O 1s, In 3d, Ga 2p or Zn 2p shell and out of the cell, while the valence electrons relax, without spin, and the atoms and the other core electrons are held. That cost less the 1s level's depth is set against its mean over eight O, or two atoms of that metal, drawn at random from the perfect cell, and the difference is added to the initial-state shift. A defect's cell is aligned with the perfect one on the levels of the half of the atoms that lie furthest from the defect. The atoms described are any hydroxyl's O, the nearest metal to any H on metal and, where electrons are trapped, the nearby metal or pair of metals whose spheres gain most s electrons in r²SCAN. Beside an H, those must also match the metals that hold the electrons in our DFT code. If that leaves no O or no metal, the most changed one is added, which is that within 4 Å whose 1s level the defect moves most, up or down. In, Ga and Zn count as bonded to O within 2.65, 2.35 and 2.5 Å, and to H within 2.45, 2.2 and 2.25, and H to O within 1.3.", "film's_making": "The film is modelled by 8 cubic, periodic and stoichiometric cells of 154 atoms, with no surface and no hydrogen of their own. A learned potential cooled each from a melt, at 10 K/ps from 1,900 to 700 K, at no pressure. r²SCAN relaxed the cells to zero pressure, though a cube keeps a shear stress of about 1 GPa, and aged them: it put a vacancy (neutral, and +2) or a proton at each O, or a hydride beside each metal atom, relaxed, undid that and relaxed again, and kept any form that was over 0.04 eV lower with no O–O or metal–metal bond. A wider search can still find lower ones. A sputtered or ALD film isn't made so, and its structure may differ.", "known_errors": "An initial-state shift can have the wrong sign beside a defect: in our first 450 or so defects, r²SCAN's hole added 0.4 to 1.0 eV at a hydroxyl, and took 0.3 to 1.0 eV from a metal with trapped electrons, 0.2 ± 0.1 from a hydride's metal and 0.1 ± 0.2 from an O beside a vacancy. Beside a charged defect that was alone, with no free carriers, the shifts would be roughly 0.2 eV higher for each positive charge and lower for each negative one, which can be 100% of them, and that isn't added. The few drawn atoms leave the zero of the shifts with a hole unsure by about 0.04 eV, or 8% of a shift of 0.5 eV. In five defects' cells, a cutoff of 600 eV or four k-points moved r²SCAN's shifts by at most 0.01 eV, or 2% of their mean size. Between gases, such shifts were within about 5% of those of PySCF with all electrons, though each metal had only two or three gases. No larger cell was tried, and no second code has repeated a film.", "lab_check": "Against hydroxyls' measured O 1s shifts in eight crystalline hydroxides and oxyhydroxides, r²SCAN's were 14% (0.16 eV) off on average, mostly too small, which passes our bar of 25%. LAK's and HSE06's were 12% off. In amorphous InGaZnO₄, ZnGa₂O₄ and ZnAl₂O₄, seven separations of O 1s from a metal's line, less the same in that metal's own oxide, were 92% (0.23 eV) off in r²SCAN, which misses that bar, though the sources themselves scatter by 0.1 to 0.3 eV. The shifts of metal–metal bonds in GaSe and InSe had the right sign and were 33% too small, but are too few for a test. No shift at a vacancy or a hydride was checked.", "series": "XPS shifts: added H atoms in amorphous In–Ga–Zn oxide (In:Ga:Zn = 1:3:6)", "cell": {"name": "cell 6, site 112", "atoms_with_no_defect": "In7 Ga21 Zn42 O84", "side_Å": 12.43, "film's_density_g/cm³": 5.44}, "charge": "−1", "hydrogen_is": "H on metal", "atoms_within_4_Å_of_the_defect_or_described_below,_by_their_numbers_in_this_cell,_xyz_in_Å": "H 154: 0.00 0.00 0.00; Zn 33: 0.09 -1.31 -0.85; Zn 56: -0.17 1.63 -0.92; O 152: -1.38 1.74 0.78; Zn 63: -2.68 0.51 -0.32; O 107: 0.88 -2.67 0.33; O 97: 1.40 -0.65 -2.39; O 95: -1.74 1.03 -2.01; O 72: 1.19 1.15 2.32; O 118: 1.73 1.92 -1.22; Ga 10: -0.61 1.37 2.47; O 112: -2.85 -1.29 0.32; O 86: -0.97 -1.81 -2.41; Zn 44: -0.72 -0.11 -3.23; Ga 11: 2.65 0.70 -2.18; Zn 34: -2.12 -2.28 1.75; Zn 30: 2.43 -0.27 2.64; O 93: 3.56 -0.89 1.17; O 89: -0.30 3.74 -1.13", "about_this_form": ["This form came from a search for H on metal, which usually isn't the lowest at this charge: in r²SCAN a hydroxyl beside a metal–metal bond is often lower.", "The film doesn't go back once this defect is undone, so its changes include a lasting rearrangement."], "atoms": [{"line": "O 1s of atom 112", "is": "the most changed O within 4 Å", "neighbours_(and_how_many_O_each_metal_has)": "Ga at 1.88 Å (5 O), Zn at 1.88 Å (4 O), Zn at 1.92 Å (4 O)", "from_the_defect_Å": 3.15, "in_the_perfect_film": "Ga at 1.96 Å (5 O), Zn at 1.96 Å (4 O), Zn at 1.98 Å (4 O), Zn at 2.06 Å (4 O)", "moved_from_there_Å": 0.18, "initial-state_shift_in_r²SCAN_eV": -0.44, "of_which_the_change_from_the_perfect_film_eV": -0.73, "shift_with_the_hole_eV": {"r²SCAN": -0.4, "LAK": -0.41, "HSE06": -0.44}}, {"line": "Zn 2p of atom 33", "is": "the nearest metal to an H on metal", "neighbours": "O at 1.95, 1.97 and 2.12 Å; H at 1.57 Å; nearest metal Zn at 2.79 Å", "from_the_defect_Å": 1.57, "in_the_perfect_film": "O at 1.89, 2.06, 2.06 and 2.06 Å; nearest metal Zn at 2.72 Å", "moved_from_there_Å": 1.41, "initial-state_shift_in_r²SCAN_eV": 0.47, "of_which_the_change_from_the_perfect_film_eV": 0.01, "shift_with_the_hole_eV": {"r²SCAN": 0.1, "LAK": 0.08, "HSE06": 0.07}}], "other_atoms_within_4_Å": {"columns": "the atom (and its neighbours), its distance from the defect in Å, its initial-state shift in r²SCAN, and the change in that from the perfect film, in eV", "rows": ["Zn 56 (4 O and 1 H, was 4 O) 1.88 0.10 -0.13", "O 152 (InGaZn2) 2.36 0.08 -0.20", "Zn 63 (4 O) 2.74 -0.29 -0.17", "O 107 (InGaZn2) 2.83 0.36 0.21", "O 97 (Ga2Zn2, was Ga2Zn) 2.85 0.17 0.29", "O 95 (Zn4) 2.85 -0.21 -0.18", "O 72 (GaZn2) 2.85 -0.35 -0.02", "O 118 (GaZn2) 2.85 -0.31 -0.19", "Ga 10 (4 O) 2.89 0.14 -0.01", "O 86 (GaZn2) 3.17 -0.39 -0.01", "Zn 44 (4 O) 3.31 0.43 0.41", "Ga 11 (4 O) 3.50 0.15 0.05", "Zn 34 (4 O) 3.57 0.04 -0.26", "Zn 30 (4 O) 3.60 0.16 0.01", "O 93 (In2Zn2) 3.85 0.03 -0.18", "O 89 (InZn3) 3.92 -0.16 -0.19"]}, "initial-state_shifts_in_r²SCAN_of_the_cell's_84_O": {"mean_change_from_the_perfect_film_of_the_10_within_4_Å_eV": -0.12, "greatest_eV": {"here": 1.07, "at_the_same_sites_in_the_perfect_film": 1.05}, "number_over_+0.8_eV": {"here": 3, "at_the_same_sites_in_the_perfect_film": 3}}, "rough_addition_to_the_shifts_beside_the_defect_if_it_were_alone,_with_no_background_or_free_carriers,_as_a_point_charge_in_the_film's_calculated_static_permittivity_eV": -0.23, "mean_seconds_for_one_hole_on_16_vCPUs,_with_the_last_two_starting_from_r²SCAN's_orbitals": {"the start in PBEsol": 224, "r²SCAN": 275, "LAK": 364, "HSE06": 2564}, "run_times": ["r²SCAN ground state, with core levels and field gradients, in VASP, 2 runs (154 to 155 atoms): 434 to 490 s each on 16 vCPUs (AMD EPYC, Intel Xeon).", "single points with a core hole in r²SCAN, then LAK, then HSE06, in VASP, 2 runs (155 atoms): 3,010 to 3,846 s each on 16 vCPUs (AMD EPYC).", "LAK ground state, with core levels and field gradients, in VASP (155 atoms): 673 s on 16 vCPUs (Intel Xeon).", "HSE06 ground state, with core levels and field gradients, in VASP (155 atoms): 2,471 s on 16 vCPUs (Intel Xeon)."]}